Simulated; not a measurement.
{"series": "Permittivity and gap: rutile TiO₂ with 2 Sc for Ti and 1 O vacancy in 8 formula units, in the lowest arrangement found, as a (110) film clamped to the lattice of an electrode", "what_changes": "the electrode", "about": "These values are gathered from the members' own records, and the series may have further members that aren't given here. A pair of members is compared in the methods that have both. The methods disagree on it if two put it in opposite orders, each by more than any stated margin, and it's otherwise too close to tell if one is within that margin. Signs are counted likewise. A percentage is null where the mean size is within the margin. Agreement between methods doesn't show that they're right.", "quantities": [{"quantity": "1000 over the static permittivity normal to the film", "methods_and_checks": ["DFT in VASP at 0 K, in small ordered cells, from structures that the learned potential PET-MAD proposed. Each functional has its own relaxations. A ferroelectric cell's permittivity is that of one frozen domain. So a dopant or strain that makes it more polar can lower it here, and yet raise it at room temperature, by bringing the Curie point nearer. No such permittivity has a check against measurements. Of the checks against measurements that bear on such cells, r²SCAN+rVV10 passed 1 and missed 4, as the members' records say. It missed the check of changes with doping and alloying. A doped cell is one arrangement in one shape of cell, either of which can decide the sign of a change. Undoped rutile TiO₂ is much too soft here. Its permittivity in r²SCAN+rVV10 is about 270 along a and 440 along c, against a measured 90 and 167 at room temperature, and 115 and 251 at 4 K (Samara and Peercy). So it probably turns polar too readily with strain or dopants. In PBEsol even the stress-free crystal distorts, by its vibration at (½, ½, ¼), which the real one doesn't."], "members": [{"member": "IrO₂", "note": "As the cell repeats, its added Sc atoms form endless sheets of sites under 4.7 Å apart. By formal charges, its ions' shifts give a polarisation in µC/cm² of 11.6 in r²SCAN+rVV10, 12.5 in PBEsol and 10.1 in the LDA. Since the film keeps the shear of its dopants' order, lengths in its plane differ by up to 3.1% in r²SCAN+rVV10 from those of an unsheared film on that electrode, whose permittivity could differ by tens of percent. Its own record lists a doubt.", "r²SCAN+rVV10": 53.2, "PBEsol": 52.5, "LDA": 47.0}, {"member": "MoO₂", "note": "As the cell repeats, its added Sc atoms form endless sheets of sites under 4.7 Å apart. By formal charges, its ions' shifts give a polarisation in µC/cm² of 4 in r²SCAN+rVV10, 4.4 in PBEsol and 3.5 in the LDA. Since the film keeps the shear of its dopants' order, lengths in its plane differ by up to 3.1% in r²SCAN+rVV10 from those of an unsheared film on that electrode, whose permittivity could differ by tens of percent. Its own record lists a doubt.", "r²SCAN+rVV10": 96.1, "PBEsol": 98.8, "LDA": 93.8}, {"member": "RuO₂", "note": "As the cell repeats, its added Sc atoms form endless sheets of sites under 4.7 Å apart. By formal charges, its ions' shifts give a polarisation in µC/cm² of 12 in r²SCAN+rVV10, 12.9 in PBEsol and 11.1 in the LDA. Since the film keeps the shear of its dopants' order, lengths in its plane differ by up to 3.1% in r²SCAN+rVV10 from those of an unsheared film on that electrode, whose permittivity could differ by tens of percent. Its own record lists a doubt.", "r²SCAN+rVV10": 56.0, "PBEsol": 54.4, "LDA": 52.1}, {"member": "SnO₂", "note": "As the cell repeats, its added Sc atoms form endless sheets of sites under 4.7 Å apart. By formal charges, its ions' shifts give a polarisation in µC/cm² of 3 in r²SCAN+rVV10, 2.1 in PBEsol and 0.9 in the LDA. Since the film keeps the shear of its dopants' order, lengths in its plane differ by up to 3.1% in r²SCAN+rVV10 from those of an unsheared film on that electrode, whose permittivity could differ by tens of percent. Its own record lists a doubt.", "r²SCAN+rVV10": 34.8, "PBEsol": 33.4, "LDA": 36.1}], "agreement": {"margin": 0.8, "all methods": {"on_each_member's_sign": {"agree": 4, "disagree": 0}, "on_each_pair's_order": {"agree": 6, "disagree": 0}}, "PBEsol against r²SCAN+rVV10": {"on_each_member's_sign": {"agree": 4, "disagree": 0}, "on_each_pair's_order": {"agree": 6, "disagree": 0}, "mean_difference": -0.25, "mean_absolute_difference_as_percent_of_the_mean_size": 2.7, "mean_absolute_difference_in_changes_between_members_as_percent_of_their_mean_size": 7.3}, "LDA against r²SCAN+rVV10": {"on_each_member's_sign": {"agree": 4, "disagree": 0}, "on_each_pair's_order": {"agree": 6, "disagree": 0}, "mean_difference": -2.77, "mean_absolute_difference_as_percent_of_the_mean_size": 5.7, "mean_absolute_difference_in_changes_between_members_as_percent_of_their_mean_size": 12.9}}}, {"quantity": "1000 over the mean static permittivity", "methods_and_checks": ["DFT in VASP at 0 K, in small ordered cells, from structures that the learned potential PET-MAD proposed. Each functional has its own relaxations. A ferroelectric cell's permittivity is that of one frozen domain. So a dopant or strain that makes it more polar can lower it here, and yet raise it at room temperature, by bringing the Curie point nearer. No such permittivity has a check against measurements. Of the checks against measurements that bear on such cells, r²SCAN+rVV10 passed 1 and missed 4, as the members' records say. It missed the check of changes with doping and alloying. A doped cell is one arrangement in one shape of cell, either of which can decide the sign of a change. Undoped rutile TiO₂ is much too soft here. Its permittivity in r²SCAN+rVV10 is about 270 along a and 440 along c, against a measured 90 and 167 at room temperature, and 115 and 251 at 4 K (Samara and Peercy). So it probably turns polar too readily with strain or dopants. In PBEsol even the stress-free crystal distorts, by its vibration at (½, ½, ¼), which the real one doesn't."], "members": [{"member": "IrO₂", "note": "As the cell repeats, its added Sc atoms form endless sheets of sites under 4.7 Å apart. By formal charges, its ions' shifts give a polarisation in µC/cm² of 11.6 in r²SCAN+rVV10, 12.5 in PBEsol and 10.1 in the LDA. Since the film keeps the shear of its dopants' order, lengths in its plane differ by up to 3.1% in r²SCAN+rVV10 from those of an unsheared film on that electrode, whose permittivity could differ by tens of percent. Its own record lists a doubt.", "r²SCAN+rVV10": 26.5, "PBEsol": 24.5, "LDA": 24.8}, {"member": "MoO₂", "note": "As the cell repeats, its added Sc atoms form endless sheets of sites under 4.7 Å apart. By formal charges, its ions' shifts give a polarisation in µC/cm² of 4 in r²SCAN+rVV10, 4.4 in PBEsol and 3.5 in the LDA. Since the film keeps the shear of its dopants' order, lengths in its plane differ by up to 3.1% in r²SCAN+rVV10 from those of an unsheared film on that electrode, whose permittivity could differ by tens of percent. Its own record lists a doubt.", "r²SCAN+rVV10": 35.3, "PBEsol": 36.6, "LDA": 34.6}, {"member": "RuO₂", "note": "As the cell repeats, its added Sc atoms form endless sheets of sites under 4.7 Å apart. By formal charges, its ions' shifts give a polarisation in µC/cm² of 12 in r²SCAN+rVV10, 12.9 in PBEsol and 11.1 in the LDA. Since the film keeps the shear of its dopants' order, lengths in its plane differ by up to 3.1% in r²SCAN+rVV10 from those of an unsheared film on that electrode, whose permittivity could differ by tens of percent. Its own record lists a doubt.", "r²SCAN+rVV10": 31.2, "PBEsol": 29.9, "LDA": 30.6}, {"member": "SnO₂", "note": "As the cell repeats, its added Sc atoms form endless sheets of sites under 4.7 Å apart. By formal charges, its ions' shifts give a polarisation in µC/cm² of 3 in r²SCAN+rVV10, 2.1 in PBEsol and 0.9 in the LDA. Since the film keeps the shear of its dopants' order, lengths in its plane differ by up to 3.1% in r²SCAN+rVV10 from those of an unsheared film on that electrode, whose permittivity could differ by tens of percent. Its own record lists a doubt.", "r²SCAN+rVV10": 16.8, "PBEsol": 17.2, "LDA": 16.7}], "agreement": {"margin": 0.5, "all methods": {"on_each_member's_sign": {"agree": 4, "disagree": 0}, "on_each_pair's_order": {"agree": 6, "disagree": 0}}, "PBEsol against r²SCAN+rVV10": {"on_each_member's_sign": {"agree": 4, "disagree": 0}, "on_each_pair's_order": {"agree": 6, "disagree": 0}, "mean_difference": -0.4, "mean_absolute_difference_as_percent_of_the_mean_size": 4.6, "mean_absolute_difference_in_changes_between_members_as_percent_of_their_mean_size": 19.3}, "LDA against r²SCAN+rVV10": {"on_each_member's_sign": {"agree": 4, "disagree": 0}, "on_each_pair's_order": {"agree": 6, "disagree": 0}, "mean_difference": -0.775, "mean_absolute_difference_as_percent_of_the_mean_size": 2.8, "mean_absolute_difference_in_changes_between_members_as_percent_of_their_mean_size": 8.1}}}, {"quantity": "the permittivity between fields of ±1 MV/cm normal to the film", "methods_and_checks": ["DFT in VASP at 0 K, in small ordered cells, from structures that the learned potential PET-MAD proposed. Each functional has its own relaxations. Of the checks against measurements that bear on such cells, r²SCAN+rVV10 passed none and missed 1, as the members' records say. A doped cell is one arrangement in one shape of cell, either of which can decide the sign of a change."], "members": [{"member": "IrO₂", "note": "As the cell repeats, its added Sc atoms form endless sheets of sites under 4.7 Å apart. Since the film keeps the shear of its dopants' order, lengths in its plane differ by up to 3.1% in r²SCAN+rVV10 from those of an unsheared film on that electrode, whose permittivity could differ by tens of percent. Its own record lists a doubt.", "r²SCAN+rVV10": 18.8, "PBEsol": 19.0, "LDA": 21.3}, {"member": "MoO₂", "note": "As the cell repeats, its added Sc atoms form endless sheets of sites under 4.7 Å apart. Since the film keeps the shear of its dopants' order, lengths in its plane differ by up to 3.1% in r²SCAN+rVV10 from those of an unsheared film on that electrode, whose permittivity could differ by tens of percent. Its own record lists a doubt.", "r²SCAN+rVV10": 10.4, "PBEsol": 10.1, "LDA": 10.6}, {"member": "RuO₂", "note": "As the cell repeats, its added Sc atoms form endless sheets of sites under 4.7 Å apart. Since the film keeps the shear of its dopants' order, lengths in its plane differ by up to 3.1% in r²SCAN+rVV10 from those of an unsheared film on that electrode, whose permittivity could differ by tens of percent. Its own record lists a doubt.", "r²SCAN+rVV10": 17.8, "PBEsol": 18.3, "LDA": 19.1}, {"member": "SnO₂", "note": "As the cell repeats, its added Sc atoms form endless sheets of sites under 4.7 Å apart. Since the film keeps the shear of its dopants' order, lengths in its plane differ by up to 3.1% in r²SCAN+rVV10 from those of an unsheared film on that electrode, whose permittivity could differ by tens of percent. Its own record lists a doubt.", "r²SCAN+rVV10": 29.1, "PBEsol": 29.9, "LDA": 27.8}], "agreement": {"margin": 0.8, "all methods": {"on_each_member's_sign": {"agree": 4, "disagree": 0}, "on_each_pair's_order": {"agree": 5, "disagree": 0, "too_close_to_tell": 1}}, "PBEsol against r²SCAN+rVV10": {"on_each_member's_sign": {"agree": 4, "disagree": 0}, "on_each_pair's_order": {"agree": 5, "disagree": 0, "too_close_to_tell": 1}, "mean_difference": 0.3, "mean_absolute_difference_as_percent_of_the_mean_size": 2.4, "mean_absolute_difference_in_changes_between_members_as_percent_of_their_mean_size": 6.3}, "LDA against r²SCAN+rVV10": {"on_each_member's_sign": {"agree": 4, "disagree": 0}, "on_each_pair's_order": {"agree": 6, "disagree": 0}, "mean_difference": 0.675, "mean_absolute_difference_as_percent_of_the_mean_size": 7.0, "mean_absolute_difference_in_changes_between_members_as_percent_of_their_mean_size": 21.9}}}, {"quantity": "the gap, in eV", "methods_and_checks": ["DFT in VASP at 0 K, in small ordered cells, from structures that the learned potential PET-MAD proposed. Each functional has its own relaxations, but for the hybrids and any G₀W₀, which are on the r²SCAN+rVV10 structures. Of the checks against measurements that bear on such cells, HSE06 passed 1 and missed none, as the members' records say. A doped cell is one arrangement in one shape of cell, either of which can decide the sign of a change."], "members": [{"member": "IrO₂", "note": "As the cell repeats, its added Sc atoms form endless sheets of sites under 4.7 Å apart. Since the film keeps the shear of its dopants' order, lengths in its plane differ by up to 3.1% in r²SCAN+rVV10 from those of an unsheared film on that electrode, whose permittivity could differ by tens of percent. Its own record lists a doubt.", "r²SCAN+rVV10": 2.86, "PBEsol": 2.48, "LDA": 2.4, "HSE06": 4.12, "dielectric-dependent hybrid": 4.08}, {"member": "MoO₂", "note": "As the cell repeats, its added Sc atoms form endless sheets of sites under 4.7 Å apart. Since the film keeps the shear of its dopants' order, lengths in its plane differ by up to 3.1% in r²SCAN+rVV10 from those of an unsheared film on that electrode, whose permittivity could differ by tens of percent. Its own record lists a doubt.", "r²SCAN+rVV10": 2.98, "PBEsol": 2.63, "LDA": 2.54, "HSE06": 4.2, "dielectric-dependent hybrid": 4.32}, {"member": "RuO₂", "note": "As the cell repeats, its added Sc atoms form endless sheets of sites under 4.7 Å apart. Since the film keeps the shear of its dopants' order, lengths in its plane differ by up to 3.1% in r²SCAN+rVV10 from those of an unsheared film on that electrode, whose permittivity could differ by tens of percent. Its own record lists a doubt.", "r²SCAN+rVV10": 2.91, "PBEsol": 2.53, "LDA": 2.44, "HSE06": 4.17, "dielectric-dependent hybrid": 4.15}, {"member": "SnO₂", "note": "As the cell repeats, its added Sc atoms form endless sheets of sites under 4.7 Å apart. Since the film keeps the shear of its dopants' order, lengths in its plane differ by up to 3.1% in r²SCAN+rVV10 from those of an unsheared film on that electrode, whose permittivity could differ by tens of percent. Its own record lists a doubt.", "r²SCAN+rVV10": 2.52, "PBEsol": 2.18, "LDA": 2.15, "HSE06": 3.76, "dielectric-dependent hybrid": 3.71}], "agreement": {"margin": 0.02, "all methods": {"on_each_member's_sign": {"agree": 4, "disagree": 0}, "on_each_pair's_order": {"agree": 6, "disagree": 0}}, "PBEsol against r²SCAN+rVV10": {"on_each_member's_sign": {"agree": 4, "disagree": 0}, "on_each_pair's_order": {"agree": 6, "disagree": 0}, "mean_difference": -0.363, "mean_absolute_difference_as_percent_of_the_mean_size": 12.9, "mean_absolute_difference_in_changes_between_members_as_percent_of_their_mean_size": 10.5}, "LDA against r²SCAN+rVV10": {"on_each_member's_sign": {"agree": 4, "disagree": 0}, "on_each_pair's_order": {"agree": 6, "disagree": 0}, "mean_difference": -0.435, "mean_absolute_difference_as_percent_of_the_mean_size": 15.4, "mean_absolute_difference_in_changes_between_members_as_percent_of_their_mean_size": 22.4}, "HSE06 against r²SCAN+rVV10": {"on_each_member's_sign": {"agree": 4, "disagree": 0}, "on_each_pair's_order": {"agree": 6, "disagree": 0}, "mean_difference": 1.25, "mean_absolute_difference_as_percent_of_the_mean_size": 44.2, "mean_absolute_difference_in_changes_between_members_as_percent_of_their_mean_size": 9.8}, "dielectric-dependent hybrid against r²SCAN+rVV10": {"on_each_member's_sign": {"agree": 4, "disagree": 0}, "on_each_pair's_order": {"agree": 6, "disagree": 0}, "mean_difference": 1.25, "mean_absolute_difference_as_percent_of_the_mean_size": 44.3, "mean_absolute_difference_in_changes_between_members_as_percent_of_their_mean_size": 32.9}}}]}